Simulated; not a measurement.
{"material": "I4/mmm SrGa₄(101) on Pm-3m MgAg(111)", "family": "joints between two conductors", "design": {"substrate": "MgAg", "film": "SrGa4", "fit": 1}, "method": "One abrupt interface between two stoichiometric slabs in vacuum, at 0 K, with the film strained to the substrate. Indices are on the axes of each space group's standard setting. Each crystal was relaxed beforehand in r²SCAN+rVV10 in VASP. The learned potential PET-MAD ranked its faces and endings, and with D3 chose the arrangement, and but for magnetic metals and some other magnets set the film's thinning and inner displacements and each slab's far face, which DFT holds as they are. r²SCAN+rVV10 in our DFT code (PAW, 480 eV, dipole correction) relaxed up to 6 Å on each side of the interface, and the same atoms of each slab alone, for up to three pairs of endings. The values are those of the pair with the highest work of separation less the cost of its two cuts, which is the potential's less what the bare slabs gain in DFT.", "check_against_measurements": {"summary": "The works were compared with published values for 30 pairs. The 6 pairs of solid elements, whose values rest on estimated surface energies, were 0.27 J/m² off (root mean square), but the 24 of a metal on a carbide, nitride or boride, mostly measured as liquid drops and then raised by 28% (the median by which the solid metals' calculated surface energies exceed their liquids' measured surface tensions), were 1.3 J/m² too high on average, and their differences hardly beat predicting none (1.15 against 1.26 J/m²). The work functions of 41 faces, nearly all of elements, were 0.31 eV off, and 0.11 eV too low on average. Works between other compounds, and the distance, are unchecked. About a fifth of the library was added after this comparison: most of its magnets, ordered alloys and semimetals, every crystal of over 24 atoms, and those with Pr, Nd or a noble gas.", "properties": {"work of separation": {"bar": "missed, with an error in a change of 1.18 J/m², against a bar of 0.45 and 1.44 for predicting no change", "least_change_taken_as_resolved": "1.45 J/m²"}, "contact potential": {"bar": "missed, with an error in a change of 0.41 eV, against a bar of 0.30 and 0.82 for predicting no change", "least_change_taken_as_resolved": "0.45 eV"}}}, "warnings": ["Nothing tests how far the two crystals would react in time, or whether this interface could be grown. Other faces, endings or oxygen contents can give very different values."], "caution": "Some of these results are doubtful; see the notes after them.", "substrate": {"formula": "MgAg", "space_group": "Pm-3m", "lattice_lengths_A": [3.286, 3.286, 3.286], "face": "(111)", "cells_in_the_ending": 1, "outer_planes_before_relaxing": "Ag, Mg at 0.9 Å, Ag at 1.9 Å, Mg at 2.8 Å", "on_the_relaxed_bare_face": "each element's outermost atom lies at a depth of 0.0 Å for Ag and 0.7 Å for Mg", "bare_work_function_eV": 3.9}, "film": {"formula": "SrGa4", "space_group": "I4/mmm", "lattice_lengths_A": [4.405, 4.405, 10.643], "face": "(101)", "cells_in_the_ending": 1, "outer_planes_before_relaxing": "Ga, Ga at 0.5 Å, Ga at 1.5 Å, Ga at 2.0 Å", "on_the_relaxed_bare_face": "each element's outermost atom lies at a depth of 0.0 Å for Ga and 3.0 Å for Sr", "note": "The lattice lengths are the unstrained crystal's, and the bare levels the strained film's.", "bare_work_function_eV": 4.52}, "fit": "6 cells of SrGa₄(101) on 8 of MgAg(111), with [15-1] along [2-31], in 149.6 Å² and 202 atoms; the film is strained by +0.5% and −2.2% in the plane and +1.2% along its normal", "values": {"work_of_separation_J_per_m2": 1.71, "shortest_distance_across_A": 2.57, "contact_potential_eV": 0.61}, "standard_errors": {"work_of_separation_J_per_m2": 0.04, "contact_potential_eV": 0.24, "shortest_distance_across_A": 0.03}, "definitions": {"work_of_separation_J_per_m2": "The energy to part the interface into two relaxed slabs, with the film still strained.", "shortest_distance_across_A": "The shortest distance between an atom of the substrate and one of the film.", "contact_potential_eV": "The film's work function less the substrate's, on the bare faces that join.", "standard_errors": "Rough allowances for tied endings, a field in a slab, charge in r²SCAN's bands or a semimetal's gap on the k-mesh. They aren't statistical, and leave out the method's own error."}, "search": ["the learned potential PET-MAD, with D3's dispersion, relaxed 96 placings of 6 pairs of endings, and has a work of separation of 1.87 J/m² for this one", "MgAg ends, before relaxing and in one cell of its face, in Ag, Mg at 0.9 Å, Ag at 1.9 Å, Mg at 2.8 Å", "SrGa₄ ends, before relaxing and in one cell of its face, in Ga, Ga at 0.5 Å, Ga at 1.5 Å, Ga at 2.0 Å"], "other_endings": ["in the same DFT with SrGa₄ ending in Ga, Ga at 0.5 Å, Sr at 1.6 Å, Ga at 2.6 Å, which ranks 0.02 J/m² behind: contact potential +0.40 eV and work of separation 1.78 J/m², with a bare work function of 4.30 eV for SrGa₄ and Ga–Ag nearest across (its joined cell's furthest atom, of Ag, moved 1.67 Å; less sure, for a rearranged joined cell)", "in the same DFT with MgAg ending in Mg, Ag at 0.9 Å, Mg at 1.9 Å, Ag at 2.8 Å, which ranks 0.05 J/m² behind: contact potential +1.09 eV and work of separation 1.65 J/m², with a bare work function of 3.43 eV for MgAg and Ga–Mg nearest across (its joined cell's furthest atom, of Mg, moved 2.22 Å; less sure, for a rearranged joined cell)", "another pair of endings ties with the first, in this ranking or in the potential's alone, so its values could have come first"], "bonding": "shortest distance across 2.57 Å (Ga–Ag, the film's atom first); contacts within 1.17 times their covalent radii and 0.7 Å of both atoms' shortest: Ga–Ag 24.7 per nm² at 2.57–3.12 Å, Ga–Mg 8.7 per nm² at 2.74–3.07 Å", "structure": {"cell_A": [[-2.323, 12.073, 0.0], [-11.617, -4.024, 0.0], [0.0, 0.0, 38.4]], "symbols": "Mg Ag Mg Ag Mg Ag Mg Ag Mg Ag Mg Ag Mg Ag Mg Ag Mg Ag Mg Ag Mg Ag Mg Ag Mg Ag Mg Ag Mg Ag Mg Ag Mg Ag Mg Ag Mg Ag Mg Ag Mg Ag Mg Ag Mg Ag Mg Ag Mg Ag Mg Ag Mg Ag Mg Ag Mg Ag Mg Ag Mg Ag Mg Ag Mg Ag Mg Ag Mg Ag Mg Ag Mg Ag Mg Ag Mg Ag Mg Ag Mg Ag Mg Ag Mg Ag Mg Ag Mg Ag Mg Ag Mg Ag Mg Ag Mg Ag Mg Ag Mg Ag Mg Ag Mg Ag Mg Ag Mg Ag Mg Ag Sr Ga Ga Ga Ga Sr Ga Ga Ga Ga Sr Ga Ga Ga Ga Sr Ga Ga Ga Ga Sr Ga Ga Ga Ga Sr Ga Ga Ga Ga Sr Ga Ga Ga Ga Sr Ga Ga Ga Ga Sr Ga Ga Ga Ga Sr Ga Ga Ga Ga Sr Ga Ga Ga Ga Sr Ga Ga Ga Ga Sr Ga Ga Ga Ga Sr Ga Ga Ga Ga Sr Ga Ga Ga Ga Sr Ga Ga Ga Ga Sr Ga Ga Ga Ga Sr Ga Ga Ga Ga", "substrate_atoms": 112, "positions_from_the_learned_potential_A": [[-9.29, 2.69, 7.04], [-6.97, 1.34, 8.0], [-9.29, 0.0, 8.83], [-9.29, 2.68, 9.83], [-6.97, 1.34, 10.78], [-9.3, 0.0, 11.69], [-9.29, 2.68, 12.63], [-6.97, 1.34, 13.58], [-9.28, -0.01, 14.49], [-9.27, 2.67, 15.52], [-6.99, 1.3, 16.4], [-9.37, -0.07, 17.24], [-9.23, 2.54, 18.48], [-6.75, 1.27, 19.21], [-11.61, 6.71, 7.04], [-9.29, 5.37, 8.0], [-11.62, 4.02, 8.83], [-11.62, 6.71, 9.83], [-9.29, 5.37, 10.78], [-11.62, 4.02, 11.69], [-11.62, 6.71, 12.63], [-9.29, 5.37, 13.58], [-11.62, 4.02, 14.56], [-11.64, 6.7, 15.42], [-9.32, 5.34, 16.37], [-11.52, 3.96, 17.48], [-11.54, 6.7, 18.19], [-9.42, 5.26, 19.23], [-4.64, 2.69, 7.04], [-2.32, 1.34, 8.0], [-4.65, 0.0, 8.83], [-4.65, 2.68, 9.83], [-2.32, 1.34, 10.78], [-4.65, 0.0, 11.69], [-4.65, 2.68, 12.63], [-2.32, 1.34, 13.58], [-4.63, -0.01, 14.54], [-4.65, 2.71, 15.48], [-2.35, 1.35, 16.42], [-4.7, 0.05, 17.38], [-4.58, 2.92, 18.24], [-2.15, 3.13, 20.02], [-6.97, 6.71, 7.04], [-4.64, 5.37, 8.0], [-6.97, 4.02, 8.83], [-6.97, 6.71, 9.83], [-4.65, 5.37, 10.78], [-6.97, 4.02, 11.69], [-6.97, 6.71, 12.63], [-4.65, 5.37, 13.58], [-6.97, 4.03, 14.5], [-6.99, 6.73, 15.44], [-4.66, 5.42, 16.47], [-7.05, 3.95, 17.28], [-7.07, 6.65, 18.18], [-4.75, 5.84, 19.57], [-6.97, -1.34, 7.04], [-6.97, 9.39, 8.0], [-9.29, 8.05, 8.83], [-6.97, -1.34, 9.83], [-6.97, 9.39, 10.78], [-9.3, 8.05, 11.69], [-6.97, -1.34, 12.63], [-6.97, 9.39, 13.58], [-9.29, 8.05, 14.47], [-6.94, -1.36, 15.51], [-6.93, 9.42, 16.48], [-9.3, 8.04, 17.2], [-6.93, -1.43, 18.34], [-6.72, 9.24, 19.38], [-11.61, -1.34, 7.04], [-9.29, -2.68, 8.0], [-13.94, 8.05, 8.83], [-11.62, -1.34, 9.83], [-9.29, -2.68, 10.78], [-0.0, 0.0, 11.69], [-11.62, -1.34, 12.63], [-9.29, -2.68, 13.58], [-2.33, 12.06, 14.45], [-11.62, -1.38, 15.48], [-9.27, -2.69, 16.35], [-13.87, 8.02, 17.13], [-11.73, -1.64, 18.36], [-9.47, -2.82, 19.19], [-2.32, 6.71, 7.04], [-11.61, 1.34, 8.0], [-2.32, 4.02, 8.83], [-2.32, 6.71, 9.83], [-11.62, 1.34, 10.78], [-2.33, 4.02, 11.69], [-2.32, 6.71, 12.63], [-11.62, 1.34, 13.58], [-2.33, 4.02, 14.5], [-2.34, 6.71, 15.48], [-11.6, 1.36, 16.26], [-2.23, 4.02, 17.27], [-2.34, 6.67, 18.29], [-11.68, 1.03, 18.88], [-4.64, 10.73, 7.04], [-2.32, 9.39, 8.0], [-4.65, 8.05, 8.83], [-4.65, 10.73, 9.83], [-2.32, 9.39, 10.78], [-4.65, 8.05, 11.69], [-4.65, 10.73, 12.63], [-2.32, 9.39, 13.58], [-4.64, 8.06, 14.59], [-4.6, 10.74, 15.54], [-2.29, 9.34, 16.53], [-4.66, 8.08, 17.54], [-4.64, 10.97, 18.36], [-2.16, 11.17, 19.79], [-2.57, 5.21, 31.36], [-11.58, 3.33, 30.8], [-11.18, 0.88, 30.11], [-1.41, 3.4, 29.03], [-9.63, 2.2, 28.5], [-12.81, 2.35, 27.49], [-10.22, 4.47, 26.44], [-9.88, 1.95, 25.9], [-11.67, 0.45, 24.96], [-2.43, 5.33, 24.44], [-11.41, 3.56, 23.42], [-12.03, 0.17, 22.38], [-2.93, 5.0, 21.9], [-10.37, 1.62, 21.09], [-12.78, 2.43, 20.76], [-8.38, 3.2, 31.36], [-5.77, 5.35, 30.8], [-5.37, 2.89, 30.11], [-7.22, 1.39, 29.03], [-3.82, 4.21, 28.5], [-7.0, 4.36, 27.49], [-4.41, 6.48, 26.44], [-4.07, 3.97, 25.9], [-5.86, 2.49, 25.0], [-8.22, 3.34, 24.37], [-5.71, 5.43, 23.39], [-6.28, 2.15, 22.44], [-8.57, 3.18, 21.68], [-4.67, 3.38, 20.94], [-6.93, 4.21, 19.92], [-11.48, -2.17, 31.36], [-8.87, -0.02, 30.8], [-8.46, -2.48, 30.11], [-12.64, 8.09, 29.03], [-6.92, -1.15, 28.5], [-10.1, -1.01, 27.49], [-7.51, 1.12, 26.44], [-7.17, -1.4, 25.9], [-8.97, -2.89, 24.96], [-11.35, -2.08, 24.29], [-8.77, 0.08, 23.37], [-9.39, -3.17, 22.35], [-11.61, -2.23, 21.47], [-7.68, -1.86, 21.04], [-9.16, -0.16, 19.85], [-5.67, -0.15, 31.36], [-3.06, 1.99, 30.8], [-2.66, -0.46, 30.11], [-6.83, 10.11, 29.03], [-1.11, 0.86, 28.5], [-4.29, 1.01, 27.49], [-1.7, 3.13, 26.44], [-1.36, 0.61, 25.9], [-3.15, -0.86, 24.94], [-5.52, -0.02, 24.35], [-2.96, 2.07, 23.37], [-3.49, -1.13, 22.3], [-5.87, -0.29, 21.68], [-1.89, 0.27, 20.82], [-4.19, 0.71, 19.94], [-11.09, 6.55, 31.36], [-8.48, 8.7, 30.8], [-8.08, 6.24, 30.11], [-9.93, 4.74, 29.03], [-6.53, 7.57, 28.5], [-9.71, 7.71, 27.49], [-7.12, 9.84, 26.44], [-6.79, 7.32, 25.9], [-8.61, 5.86, 24.97], [-10.99, 6.71, 24.25], [-8.34, 8.8, 23.33], [-8.94, 5.63, 22.37], [-11.18, 6.54, 21.4], [-7.18, 6.82, 20.91], [-9.27, 8.01, 19.89], [-5.28, 8.57, 31.36], [-2.67, 10.71, 30.8], [-2.27, 8.26, 30.11], [-4.12, 6.75, 29.03], [-12.34, 5.56, 28.5], [-3.9, 9.72, 27.49], [-12.93, 7.82, 26.44], [-12.59, 5.31, 25.9], [-2.75, 7.88, 24.88], [-5.14, 8.7, 24.41], [-2.6, 10.77, 23.21], [-3.04, 7.55, 22.31], [-5.43, 8.45, 21.78], [-12.47, 4.79, 20.04], [-3.62, 8.84, 19.92]], "relaxed_positions_A": [[-9.29, 2.69, 7.04], [-6.97, 1.34, 8.0], [-9.29, 0.0, 8.83], [-9.29, 2.68, 9.83], [-6.97, 1.34, 10.78], [-9.3, 0.0, 11.69], [-9.29, 2.68, 12.63], [-6.97, 1.34, 13.58], [-9.28, -0.01, 14.51], [-9.26, 2.67, 15.52], [-7.0, 1.29, 16.43], [-9.39, -0.09, 17.29], [-9.22, 2.52, 18.49], [-6.77, 1.23, 19.26], [-11.61, 6.71, 7.04], [-9.29, 5.37, 8.0], [-11.62, 4.02, 8.83], [-11.62, 6.71, 9.83], [-9.29, 5.37, 10.78], [-11.62, 4.02, 11.69], [-11.62, 6.71, 12.63], [-9.29, 5.37, 13.58], [-11.62, 4.02, 14.58], [-11.66, 6.7, 15.42], [-9.34, 5.33, 16.38], [-11.52, 3.94, 17.57], [-11.54, 6.69, 18.22], [-9.41, 5.23, 19.23], [-4.64, 2.69, 7.04], [-2.32, 1.34, 8.0], [-4.65, 0.0, 8.83], [-4.65, 2.68, 9.83], [-2.32, 1.34, 10.78], [-4.65, 0.0, 11.69], [-4.65, 2.68, 12.63], [-2.32, 1.34, 13.58], [-4.63, -0.0, 14.57], [-4.66, 2.72, 15.48], [-2.35, 1.36, 16.45], [-4.7, 0.05, 17.43], [-4.62, 2.92, 18.25], [-2.14, 3.0, 20.09], [-6.97, 6.71, 7.04], [-4.64, 5.37, 8.0], [-6.97, 4.02, 8.83], [-6.97, 6.71, 9.83], [-4.65, 5.37, 10.78], [-6.97, 4.02, 11.69], [-6.97, 6.71, 12.63], [-4.65, 5.37, 13.58], [-6.97, 4.03, 14.52], [-7.0, 6.73, 15.45], [-4.66, 5.44, 16.51], [-7.07, 3.95, 17.29], [-7.08, 6.65, 18.19], [-4.75, 5.77, 19.53], [-6.97, -1.34, 7.04], [-6.97, 9.39, 8.0], [-9.29, 8.05, 8.83], [-6.97, -1.34, 9.83], [-6.97, 9.39, 10.78], [-9.3, 8.05, 11.69], [-6.97, -1.34, 12.63], [-6.97, 9.39, 13.58], [-9.3, 8.05, 14.49], [-6.93, -1.36, 15.51], [-6.91, 9.42, 16.5], [-9.3, 8.04, 17.24], [-6.92, -1.44, 18.34], [-6.77, 9.24, 19.39], [-11.61, -1.34, 7.04], [-9.29, -2.68, 8.0], [-13.94, 8.05, 8.83], [-11.62, -1.34, 9.83], [-9.29, -2.68, 10.78], [-0.0, 0.0, 11.69], [-11.62, -1.34, 12.63], [-9.29, -2.68, 13.58], [-2.33, 12.07, 14.46], [-11.64, -1.39, 15.49], [-9.27, -2.7, 16.36], [-13.87, 8.0, 17.17], [-11.69, -1.68, 18.41], [-9.36, -2.8, 19.18], [-2.32, 6.71, 7.04], [-11.61, 1.34, 8.0], [-2.32, 4.02, 8.83], [-2.32, 6.71, 9.83], [-11.62, 1.34, 10.78], [-2.33, 4.02, 11.69], [-2.32, 6.71, 12.63], [-11.62, 1.34, 13.58], [-2.33, 4.03, 14.54], [-2.32, 6.71, 15.49], [-11.6, 1.36, 16.28], [-2.21, 4.0, 17.36], [-2.33, 6.66, 18.33], [-11.63, 1.0, 18.91], [-4.64, 10.73, 7.04], [-2.32, 9.39, 8.0], [-4.65, 8.05, 8.83], [-4.65, 10.73, 9.83], [-2.32, 9.39, 10.78], [-4.65, 8.05, 11.69], [-4.65, 10.73, 12.63], [-2.32, 9.39, 13.58], [-4.65, 8.06, 14.62], [-4.58, 10.75, 15.54], [-2.31, 9.32, 16.56], [-4.66, 8.08, 17.66], [-4.65, 10.98, 18.38], [-2.08, 11.31, 19.89], [-2.55, 5.21, 31.41], [-11.56, 3.34, 30.85], [-11.16, 0.88, 30.16], [-1.4, 3.4, 29.08], [-9.61, 2.2, 28.55], [-12.79, 2.35, 27.53], [-10.2, 4.47, 26.49], [-9.86, 1.96, 25.95], [-11.67, 0.48, 25.0], [-2.43, 5.34, 24.43], [-11.39, 3.57, 23.46], [-12.04, 0.16, 22.39], [-2.9, 5.04, 21.87], [-10.34, 1.61, 21.15], [-12.71, 2.42, 20.77], [-8.36, 3.2, 31.41], [-5.75, 5.35, 30.85], [-5.35, 2.89, 30.16], [-7.2, 1.39, 29.08], [-3.8, 4.22, 28.55], [-6.98, 4.36, 27.53], [-4.39, 6.49, 26.49], [-4.06, 3.97, 25.95], [-5.85, 2.5, 25.04], [-8.2, 3.35, 24.42], [-5.69, 5.43, 23.42], [-6.25, 2.15, 22.45], [-8.54, 3.15, 21.73], [-4.64, 3.42, 20.98], [-6.93, 4.2, 19.96], [-11.46, -2.16, 31.41], [-8.85, -0.02, 30.85], [-8.45, -2.47, 30.16], [-12.63, 8.1, 29.08], [-6.9, -1.15, 28.55], [-10.08, -1.0, 27.53], [-7.49, 1.12, 26.49], [-7.15, -1.4, 25.95], [-8.99, -2.87, 24.99], [-11.36, -2.06, 24.3], [-8.75, 0.08, 23.42], [-9.37, -3.16, 22.36], [-11.65, -2.29, 21.53], [-7.63, -1.86, 21.08], [-9.13, -0.16, 19.89], [-5.65, -0.15, 31.41], [-3.04, 2.0, 30.85], [-2.64, -0.46, 30.16], [-6.82, 10.11, 29.08], [-1.09, 0.86, 28.55], [-4.27, 1.01, 27.53], [-1.68, 3.13, 26.49], [-1.35, 0.62, 25.95], [-3.14, -0.85, 25.01], [-5.51, -0.01, 24.41], [-2.96, 2.07, 23.42], [-3.48, -1.17, 22.38], [-5.82, -0.31, 21.72], [-1.91, 0.19, 20.91], [-4.16, 0.77, 19.99], [-11.07, 6.56, 31.41], [-8.46, 8.7, 30.85], [-8.06, 6.25, 30.16], [-9.91, 4.74, 29.08], [-6.51, 7.57, 28.55], [-9.69, 7.72, 27.53], [-7.1, 9.84, 26.49], [-6.77, 7.32, 25.95], [-8.61, 5.88, 24.99], [-10.98, 6.71, 24.27], [-8.33, 8.8, 23.38], [-8.89, 5.63, 22.35], [-11.19, 6.49, 21.46], [-7.12, 6.85, 20.94], [-9.29, 7.95, 19.96], [-5.26, 8.57, 31.41], [-2.66, 10.71, 30.85], [-2.25, 8.26, 30.16], [-4.11, 6.75, 29.08], [-12.32, 5.56, 28.55], [-3.88, 9.73, 27.53], [-12.91, 7.83, 26.49], [-12.58, 5.31, 25.95], [-2.74, 7.88, 24.94], [-5.12, 8.71, 24.44], [-2.58, 10.78, 23.32], [-2.97, 7.6, 22.33], [-5.39, 8.43, 21.82], [-12.56, 4.81, 20.09], [-3.59, 8.98, 19.97]], "largest_force_eV_per_A": 0.027}, "notes_on_the_results": {"warnings": ["The joined cell has rearranged, moving an atom of Ag in MgAg by 2.0 Å and an atom of Ga in SrGa₄ by 1.3 Å, and another search could end elsewhere.", "The crystals have begun to react or mix, and the values include that. These atoms have lost at least half of their shortest bonds to their own crystal, and are bonded to the other: 1 Ag of MgAg (from Mg to Ga)."]}, "run_times": ["structure search with the learned potential PET-MAD and D3 (202 atoms): 405 s on 16 vCPUs (Intel Xeon).", "r²SCAN+rVV10 relaxation of a slab in our DFT code, 7 runs (90 to 202 atoms): 99 to 1,030 s each on 16 vCPUs (AMD EPYC, Intel Xeon).", "r²SCAN+rVV10 single point of a slab in our DFT code, 3 runs (202 atoms): 498 to 795 s each on 60 vCPUs (Intel Xeon).", "r²SCAN+rVV10 single point of a slab in our DFT code, 4 runs (90 to 112 atoms): 180 to 294 s each on 16 vCPUs (AMD EPYC, Intel Xeon)."]}